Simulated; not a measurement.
{"formula": "Ag2ZnSiS4", "space_group": "Pc", "property": "surface energy and band edges", "of": {"face": "(0 1 1)", "terminations": ["half a plane of Ag, with S at 0.17 Å beneath it as cut", "half a plane of Ag, with Ag at 0.98 Å and S at 1.07 Å beneath it as cut"]}, "method": {"name": "r²SCAN on a slab, with HSE06 for the band edges that are marked so", "program": "dft", "known_error": "In our tests on ten faces, ionisation energies were on average 0.4 eV off in HSE06 and 0.8 in r²SCAN, and up to 1.1 and 1.7 too low (MgO), and seven faces' affinities 0.3 and 0.4 eV off on average, and up to 0.9 and 1.2; the surface energy is untested."}, "notes": ["The cut leaves half of one plane on each side, and a face that ends in a whole plane can have very different values.", "The cut breaks 7.6 Ag–S (2.54 to 2.62 Å) and 3.0 Zn–S (2.32 to 2.35 Å) bonds per nm², for the two new faces together.", "The slab's two sides differ, so its energy and stress are their means, and any pair of numbers is in the order of the terminations.", "The slab is bare and stoichiometric. A learned potential (PET-OMat) chose its cut and starting positions, from which r²SCAN relaxed it, with its middle held. A reconstruction may have been missed.", "The remaining notes are on the crystal's structure and ground state.", "r²SCAN puts Cu's and Ag's filled d levels too high, so such a compound's gap is typically 0.6 to 1.1 eV too narrow, and can close."], "caution": "Some of these results are doubtful; see the notes after them.", "values": {"mean_surface_energy_J_per_m2": 0.33, "ionisation_energy_eV": [6.14, 5.85], "electron_affinity_eV": [3.89, 3.6], "ionisation_energy_hse06_eV": [6.63, 6.32], "electron_affinity_hse06_eV": [3.67, 3.36], "mean_tensile_surface_stress_averaged_over_directions_N_per_m": 0.1, "outer_atoms_move_out_from_slab_middle_A": [{"Ag": -0.64}, {"Ag": -1.46}]}, "structure": {"cell": {"a": 6.427, "b": 6.551, "c": 10.162, "beta": 128.79}, "sites": [["Ag", "2a", 0, 0.1533, 0], ["Ag", "2a", 0.2337, 0.3202, 0.7472], ["Zn", "2a", 0.7421, 0.3143, 0.2419], ["Si", "2a", 0.4978, 0.1838, 0.4949], ["S", "2a", 0.1528, 0.1996, 0.4813], ["S", "2a", 0.4096, 0.3156, 0.2731], ["S", "2a", 0.6123, 0.1267, 0.0072], ["S", "2a", 0.8165, 0.3403, 0.7187]], "relaxed_in": "r²SCAN", "starting_structure": "a calculated one from the Materials Project", "slab": {"atoms": 128, "thickness_A": 20.2, "surface_cell": {"a": 10.28, "b": 12.85, "gamma": 89.7}}}, "ground_state": {"method": "r²SCAN", "program": "dft", "energy_above_hull_meV_per_atom": 0, "magnetic_order": "none"}, "notes_on_the_results": {"notes": ["Relaxing moves Ag atoms by up to 2.0 Å, so the values are of a face that has rearranged, and may no longer end as it was cut.", "Another cut of this face, which the learned potential puts about as low or lower, wasn't calculated to the end or failed a check."]}, "run_times": {"this_property": ["The learned potential PET-OMat, screening and relaxations of candidate slabs, 4 runs (at most 128 atoms): from 53 s (1 face) to 9.4 min (16 faces) on 16 vCPUs (AMD EPYC), summing to 15 min.", "r²SCAN relaxation in a fixed cell, 4 runs (cell with vacuum): from 54 s (32 atoms, 9 k-points, 5 steps) to 19 min (128 atoms, 4 k-points, 8 steps) on 16 vCPUs (AMD EPYC), summing to 32 min.", "r²SCAN single point, 16 runs: from 19 s (32 atoms, 12 k-points, cell with vacuum) to 11 min (144 atoms, 4 k-points, cell with vacuum) on 16 vCPUs, summing to 51 min.", "r²SCAN single point, 6 runs: from 12 s (16 atoms, 48 k-points) to 30 s (32 atoms, 20 k-points) on 4 vCPUs (AMD EPYC), summing to 1.7 min.", "r²SCAN single point (144 atoms, 18 k-points, cell with vacuum): 16 min on 32 vCPUs (AMD EPYC).", "r²SCAN single point with band energies, 2 runs (cell with vacuum): 94 s (48 atoms, 12 k-points, bands at 20 k-points) and 32 min (128 atoms, 4 k-points, bands at 14 k-points) on 16 vCPUs (AMD EPYC).", "r²SCAN single point with band energies, 2 runs (16 atoms, bands at 1 k-point): 9 s (24 k-points) and 12 s (36 k-points) on 4 vCPUs (AMD EPYC).", "HSE06 single point with band energies (16 atoms, 36 k-points, bands at 1 k-point): 3.2 min on 16 vCPUs (Intel Xeon).", "HSE06 single point (32 atoms, 4 k-points, cell with vacuum): 4.7 min on 16 vCPUs (Intel Xeon).", "HSE06 single point (96 atoms, 2 k-points, cell with vacuum): 27 min on 32 vCPUs (Intel Xeon).", "Together these used 61 vCPU-hours.", "These runs were for 6 cuts of its faces together."]}}